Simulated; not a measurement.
{"formula": "Zn2Ni3O8", "space_group": "C2/m", "property": "relaxed structure and formation energy", "method": {"name": "r²SCAN+U (U = 2.4 eV on Ni)", "program": "dft", "known_error": "On oxides and halides with a U in our tests, it missed measured formation enthalpies by 0.03 eV per atom and volumes by 1% on average. Its competing phases and elements may have used any of our builds. Put on one zero, their energies agreed within 0.13 meV per atom in nine of ten, but about one magnetic run in fifty ended in another state."}, "notes": ["A learned potential took the relaxation's first steps, and DFT finished it. No distortion of lower symmetry was looked for, except any that an order of spins or orbitals brings, so the crystal may be unstable against one.", "The hull is built from a list of measured and predicted phases of these elements, in the same method. Most of those were relaxed by a learned potential and then loosely by DFT, which in a few left the potential's cell as it was.", "The energies of the metals with a U, and of O₂, F₂ and Cl₂, each have a shift that is fitted to measured formation enthalpies.", "A label such as Ni1 counts that element's sites, in the structure's order.", "The formation energy is relative to hcp Zn, Ni's fitted energy and O₂'s fitted energy.", "The relaxed crystal is itself among the listed phases, one from the Materials Project.", "In a compound of low-spin Fe, Co or Ni without moments, the gap in r²SCAN+U can be too wide as well as too narrow."], "values": {"formation_energy_eV_per_atom": -1.037, "energy_above_hull_meV_per_atom": 81, "band_gap_eV": 1.06, "gap_is_direct": false, "least_direct_gap_eV": 1.09, "density_g_per_cm3": 5.73, "volume_Å3_per_atom": 9.69, "magnetic_order": "none", "dimensions_of_bonding": 3, "is_polar": false, "nearest_neighbours_Å": {"Ni–O": 1.83, "Zn–O": 1.93}, "neighbours": {"Zn": "6 O (5 at 1.93 to 2.12 and 1 at 2.68 Å) [distorted ZnO₆ trigonal prism]", "Ni1": "6 O (2 at 1.85 and 4 at 1.87 Å) [NiO₆ octahedron, angles 84 to 96°]", "Ni2": "6 O (2 at 1.83, 2 at 1.87 and 2 at 1.88 Å) [NiO₆ octahedron, angles 82 to 98°]", "O1": "3 Ni (1 at 1.85 and 2 at 1.88 Å) and 1 Zn at 2.68 Å", "O2": "2 Ni at 1.83 Å and 1 Zn at 1.93 Å", "O3": "2 Ni at 1.87 Å and 2 Zn at 2.01 and 2.12 Å"}, "shortest_distances_of_other_pairs_Å": {"Ni–Ni": 2.77, "Zn–Ni": 2.99, "Zn–Zn": 3.17}, "lowest_mixture_of_other_formulas": [{"formula": "ZnNi2O4", "space_group": "I4_1/a", "share_of_atoms": 0.808, "formation_energy_eV_per_atom": -1.222, "structure_is_from": "the Materials Project"}, {"formula": "O2", "share_of_atoms": 0.115}, {"formula": "ZnO", "space_group": "P6_3mc", "share_of_atoms": 0.077, "formation_energy_eV_per_atom": -1.71, "structure_is_from": "the Materials Project"}], "energy_above_that_mixture_meV_per_atom": 81}, "structure": {"cell": {"a": 9.675, "b": 5.577, "c": 4.802, "beta": 103.52}, "sites": [["Zn", "4i", 0.2908, 0, 0.8847], ["Ni", "2a", 0, 0, 0], ["Ni", "4h", 0, 0.2516, 0.5], ["O", "4i", 0.1011, 0, 0.3791], ["O", "4i", 0.392, 0, 0.5816], ["O", "8j", 0.1132, 0.2262, 0.8712]], "relaxed_in": "r²SCAN+U (U = 2.4 eV on Ni)", "before_relaxation": {"source": "a calculated one from the Alexandria database", "space_group": "C2/m", "cell": {"a": 9.78, "b": 5.648, "c": 4.856, "beta": 103.85}, "sites": [["Zn", "4i", 0.2917, 0, 0.8829], ["Ni", "2a", 0, 0, 0], ["Ni", "4h", 0, 0.2514, 0.5], ["O", "4i", 0.1006, 0, 0.3803], ["O", "4i", 0.391, 0, 0.5756], ["O", "8j", 0.113, 0.2252, 0.8718]]}}, "notes_on_the_results": {"notes": ["Through its 6 O, Zn shares edges with 2 Zn and 3 Ni, and corners with 7 Ni. Through its 6 O, Ni1 shares edges with 2 Zn and 4 Ni, and corners with 6 Zn. Through its 6 O, Ni2 shares edges with 2 Zn and 4 Ni, and corners with 4 Zn.", "Another structure of this formula, one from the Materials Project in space group P6_3mc, lies 22 meV per atom above the crystal.", "No moments survive from a start with parallel spins.", "Occupations of the d shells' natural orbitals, out of 1 for each spin, with U = 2.4 eV on Ni: Ni1, 1.00, 0.99 × 2, 0.54, 0.53 in both spins; Ni2, 1.00, 0.99 × 2, 0.53 × 2 in both spins.", "The band gap is indirect, from a point near k = (0.18, 0, −0.25) to a point near k = (0.46, 0, −0.39). At their nearest, the two edges' k-points lie 0.23 Å⁻¹ apart. The least direct gap lies at a point near k = (0.36, 0, −0.37). Here k is in the reciprocal axes of the conventional cell."]}, "run_times": {"relaxation_and_ground_state": ["The learned potential PET-OMat, first guess at the structure, which DFT may not use (13 atoms): 7 s on 4 vCPUs (AMD EPYC).", "r²SCAN+U single point, 3 runs (13 atoms): from 18 s (64 k-points, spin-polarised) to 31 s (72 k-points, spin-polarised) on 4 vCPUs, summing to 79 s.", "r²SCAN+U relaxation (13 atoms, 64 k-points, 6 steps): 35 s on 4 vCPUs (Intel Xeon).", "r²SCAN+U single point with band energies, 2 runs (13 atoms, 320 k-points): 6 s (bands at 151 k-points) and 8 s (bands at 29 k-points) on 16 vCPUs (AMD EPYC).", "r²SCAN+U single point with band energies (13 atoms, 320 k-points, bands at 15 k-points): 33 s on 4 vCPUs (Intel Xeon).", "Together these used 14 vCPU-minutes."]}}